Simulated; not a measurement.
{"formula": "PdPt2Cu6", "space_group": "R-3m", "property": "plasma frequency and Fermi velocity", "method": {"name": "r²SCAN", "program": "The DFT code and BoltzTraP2 26.3.1", "known_error": "In our tests on 28 metals, its plasma frequencies missed the measured ones by 13% in the median and were mostly too high, most of all in the magnets Fe and FeSn, at 1.7 and 2.6 times the measured."}, "notes": ["BoltzTraP2 interpolated the bands from 517 irreducible k-points. The sums over the Fermi surface are at 300 K, without spin–orbit coupling. The plasma frequency is Drude's, unscreened. All electrons are taken to have one mean free path λ, which isn't calculated. Correlations that make electrons heavier are left out."], "values": {"plasma_frequency_eV": 5.39, "rms_fermi_velocity_1e5_m_per_s": 6.26, "resistivity_times_mean_free_path_1e-16_ohm_m2": 11.5, "lowest_plasma_frequency_eV": 4.64, "highest_plasma_frequency_eV": 6.63, "resistivity_times_mean_free_path_along_best_axis_1e-16_ohm_m2": 7.05, "resistivity_times_mean_free_path_along_worst_axis_1e-16_ohm_m2": 16.8}, "structure": {"cell": {"a": 7.141, "c": 7.882}, "sites": [["Pd", "3a", 0, 0, 0], ["Pt", "6c", 0, 0, 0.3328], ["Cu", "18g", 0.3334, 0, 0.5]], "relaxed_in": "r²SCAN", "starting_structure": "a calculated one from the Alexandria database"}, "ground_state": {"method": "r²SCAN", "program": "dft", "energy_above_hull_meV_per_atom": 78, "magnetic_order": "none"}, "notes_on_the_results": {"notes": ["The plasma frequency is 4.64 eV in the ab plane and 6.63 along c, with a root mean square of 5.39. On their own k-mesh, these sums have 0.37 states per eV and atom at the Fermi level.", "The resistivity times λ is 16.8 × 10⁻¹⁶ Ω m² in the ab plane and 7.05 along c, with a harmonic mean of 11.5."]}, "run_times": {"this_property": ["r²SCAN single point with band energies (9 atoms, 500 k-points, bands at 88 k-points): 32 s on 4 vCPUs (Intel Xeon).", "r²SCAN single point with band energies, 4 runs (9 atoms, 500 k-points): from 9 s (bands at 226 k-points) to 19 s (bands at 517 k-points) on 16 vCPUs (Intel Xeon), summing to 56 s.", "BoltzTraP2, band interpolation and Boltzmann transport, 3 runs (9 atoms, 8 bands): from 10 s (226 irreducible k-points) to 13 s (517 irreducible k-points) on 4 vCPUs (AMD EPYC), summing to 35 s.", "Together these used 19 vCPU-minutes."]}}